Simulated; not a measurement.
{"formula": "In2P2S6", "space_group": "Pc", "property": "orbital make-up of the electronic states", "method": {"name": "r²SCAN+rVV10, with Löwdin's projections of the states", "program": "our DFT code", "known_error": "In our tests on 61 crystals, our DFT code and VASP agreed within 0.05 eV on a centre and 1 point on a share nine times in ten, but another choice of orbitals often changes a share by 10 to 60% of itself, and typically moves a centre by 0.1 eV, or by 0.3 for an early metal's d and 0.7 for a metal's p."}, "notes": ["Our DFT code projects the states on free atoms' orbitals, made orthogonal by Löwdin's method, and our own script averages over energy, so counts and shares are approximate.", "A shell's centre is the mean energy of the middle 80% of its filled states, over all its element's atoms, and its marks are the means around their 10% and 90% points. Its count includes its share of the bonds, so a formally empty shell has one too.", "Energies are from the valence-band top, and states are counted down to −17 eV. A shell may have gaps between its marks, so its centre is a mean and needn't be a level. Weight in a distant band can pull a mark far out, and the centre too.", "The shares of the highest filled and the lowest empty state are means over any states that are degenerate with them. Those within 0.3 eV can differ, since a flatter band nearby can outweigh that state.", "The rest of the states lies in shells that aren't named, such as most elements' outer s, or in no orbital, as between the atoms.", "These states are calculated without spin–orbit coupling, which would split In 5p."], "caution": "The crystal's structure or ground state is in some doubt; see the notes after the results.", "structure": {"cell": {"a": 6.404, "b": 7.716, "c": 11.574, "beta": 123.32}, "sites": [["In", "2a", 0, 0.0576, 0], ["In", "2a", 0.4236, 0.4193, 0.5486], ["P", "2a", 0.1003, 0.3135, 0.7434], ["P", "2a", 0.3505, 0.0818, 0.844], ["S", "2a", 0.1384, 0.1018, 0.3597], ["S", "2a", 0.2904, 0.525, 0.7611], ["S", "2a", 0.4508, 0.0169, 0.2182], ["S", "2a", 0.6453, 0.1847, 0.0209], ["S", "2a", 0.857, 0.2467, 0.5403], ["S", "2a", 0.9518, 0.3423, 0.8627]], "relaxed_in": "r²SCAN+rVV10", "starting_structure": "a calculated one from the Alexandria database"}, "values": {"filled_shells": {"In 5s": {"electrons_per_atom": 1.4, "centre_eV": -3.93, "lower_mark_eV": -8.8, "upper_mark_eV": -0.3}, "In 5p": {"electrons_per_atom": 1.2, "centre_eV": null, "lower_mark_eV": null, "upper_mark_eV": -2.2}, "P 3p": {"electrons_per_atom": 2.9, "centre_eV": null, "lower_mark_eV": null, "upper_mark_eV": -3.7}, "S 3p": {"electrons_per_atom": 4.5, "centre_eV": -3.48, "lower_mark_eV": -6.9, "upper_mark_eV": -1.5}}, "shares_within_0.3_eV_of_the_valence_band_top_percent": {"S 3p": 46, "In 5s": 44, "In 5p": 3, "P 3p": 2, "the rest": 5}, "shares_within_0.3_eV_of_the_conduction_band_bottom_percent": {"S 3p": 38, "In 5s": 37, "P 3p": 6, "In 5p": 6, "the rest": 14}, "shares_of_the_highest_filled_state_percent": {"S 3p": 45, "In 5s": 44, "In 5p": 3, "P 3p": 3, "the rest": 5}, "shares_of_the_lowest_empty_state_percent": {"In 5s": 39, "S 3p": 34, "P 3p": 8, "In 5p": 5, "the rest": 14}}, "ground_state": {"method": "r²SCAN+rVV10", "program": "our DFT code", "energy_above_hull_meV_per_atom": 135, "magnetic_order": "none"}, "notes_on_the_results": {"notes": ["Part of In 5p lies far down, among the s bands, which pull its lower mark down to −14.2 eV, and can pull its centre too, which comes out at −5.78 eV, so neither is given as a value.", "Part of P 3p lies far down, among the s bands, which pull its lower mark down to −14.2 eV, and can pull its centre too, which comes out at −8.04 eV, so neither is given as a value.", "The remaining notes are on the crystal's structure and ground state.", "At its size, the gap in r²SCAN+rVV10 is typically 20 to 40% too narrow, by our tests, and can be under half the real one."]}, "run_times": {"this_property": ["Our DFT code, r²SCAN+rVV10 single point with density of states (20 atoms, 60 k-points, 378-point k-mesh for the density of states): 68 s on 16 vCPUs (AMD EPYC)."]}}